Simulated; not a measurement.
{"series": "The ions of NbX (X doubly bound), in the gas", "what_changes": "the ligand X", "about": "These values are gathered from the members' own records, and the series may have further members that aren't given here. A pair of members is compared in the methods that have both. The methods disagree on it if two put it in opposite orders, each by more than any stated margin, and it's otherwise too close to tell if one is within that margin. Signs are counted likewise. A percentage is null where the mean size is within the margin. Agreement between methods doesn't show that they're right.", "quantities": [{"quantity": "the vertical ionisation energy, in eV", "methods_and_checks": ["Single points in PySCF, in a triple-zeta basis with diffuse functions (quadruple zeta for CCSD(T)), on ωB97X-D3(BJ) structures, with a shared spin–orbit shift and, unless the value is vertical, zero-point energy. A member may never have been made. The check that follows covers only the members that are marked as within it. On 24 measured vertical ionisation energies of transition metals' compounds (d⁰ and d¹⁰ halides and oxides, metallocenes and two carbonyls), ωB97M-V is off by a mean of 0.22 eV (2.3%), which passes the limit of 5% that was set beforehand, as do its trends."], "members": [{"member": "NbO (X = O)", "ωB97M-V": 7.02, "PBE0-D3(BJ)": 7.31, "r²SCAN-D4": 7.48, "B2GP-PLYP-D3(BJ)": 7.1, "CCSD(T)": 7.18}, {"member": "NbS (X = S)", "note": "In the reference determinant of B2GP-PLYP-D3(BJ), NbS⁺ at the neutral's structure is a mixture of spins (⟨S²⟩ is 2.24, against 2.00 for a pure triplet), which makes B2GP-PLYP-D3(BJ) less sure.", "ωB97M-V": 7.15, "PBE0-D3(BJ)": 7.38, "r²SCAN-D4": 7.58, "B2GP-PLYP-D3(BJ)": 7.25, "CCSD(T)": 7.29}, {"member": "Nb(NtBu) (X = NtBu, tert-butylimido)", "note": "In the reference determinant of B2GP-PLYP-D3(BJ), Nb(NtBu)⁺ at the neutral's structure is a mixture of spins (⟨S²⟩ is 2.21, against 2.00 for a pure triplet), which makes B2GP-PLYP-D3(BJ) less sure.", "ωB97M-V": 6.27, "PBE0-D3(BJ)": 6.48, "r²SCAN-D4": 6.48, "B2GP-PLYP-D3(BJ)": 6.43, "CCSD(T)": 6.46}], "agreement": {"margin": 0.05, "all methods": {"on_each_member's_sign": {"agree": 3, "disagree": 0}, "on_each_pair's_order": {"agree": 3, "disagree": 0}}, "PBE0-D3(BJ) against ωB97M-V": {"on_each_member's_sign": {"agree": 3, "disagree": 0}, "on_each_pair's_order": {"agree": 3, "disagree": 0}, "mean_difference": 0.243, "mean_absolute_difference_as_percent_of_the_mean_size": 3.6, "mean_absolute_difference_in_changes_between_members_as_percent_of_their_mean_size": 9.1}, "r²SCAN-D4 against ωB97M-V": {"on_each_member's_sign": {"agree": 3, "disagree": 0}, "on_each_pair's_order": {"agree": 3, "disagree": 0}, "mean_difference": 0.367, "mean_absolute_difference_as_percent_of_the_mean_size": 5.4, "mean_absolute_difference_in_changes_between_members_as_percent_of_their_mean_size": 28.4}, "B2GP-PLYP-D3(BJ) against ωB97M-V": {"on_each_member's_sign": {"agree": 3, "disagree": 0}, "on_each_pair's_order": {"agree": 3, "disagree": 0}, "mean_difference": 0.113, "mean_absolute_difference_as_percent_of_the_mean_size": 1.7, "mean_absolute_difference_in_changes_between_members_as_percent_of_their_mean_size": 9.1}, "CCSD(T) against ωB97M-V": {"on_each_member's_sign": {"agree": 3, "disagree": 0}, "on_each_pair's_order": {"agree": 3, "disagree": 0}, "mean_difference": 0.163, "mean_absolute_difference_as_percent_of_the_mean_size": 2.4, "mean_absolute_difference_in_changes_between_members_as_percent_of_their_mean_size": 5.7}}}, {"quantity": "the adiabatic ionisation energy, in eV", "methods_and_checks": ["Single points in PySCF, in a triple-zeta basis with diffuse functions (quadruple zeta for CCSD(T)), on ωB97X-D3(BJ) structures, with a shared spin–orbit shift and, unless the value is vertical, zero-point energy. A member may never have been made. Each ion has the lowest form that any start reached. Other isomers weren't searched for, and may lie lower. The check that follows covers only the members that are marked as within it. On 23 measured adiabatic ionisation energies of transition metals' compounds (small oxides, carbonyls, Cp compounds and three monofluorides), ωB97M-V is off by a mean of 0.22 eV (2.9%), which passes the limit of 5% that was set beforehand, as do its trends."], "members": [{"member": "NbO (X = O)", "note": "It's within the check.", "ωB97M-V": 6.98, "PBE0-D3(BJ)": 7.26, "r²SCAN-D4": 7.47, "B2GP-PLYP-D3(BJ)": 7.11, "CCSD(T)": 7.18}, {"member": "NbS (X = S)", "note": "In the reference determinant of B2GP-PLYP-D3(BJ), NbS⁺ is a mixture of spins (⟨S²⟩ is 2.17, against 2.00 for a pure triplet), which makes B2GP-PLYP-D3(BJ) less sure.", "ωB97M-V": 7.13, "PBE0-D3(BJ)": 7.37, "r²SCAN-D4": 7.59, "B2GP-PLYP-D3(BJ)": 7.23, "CCSD(T)": 7.3}, {"member": "Nb(NtBu) (X = NtBu, tert-butylimido)", "ωB97M-V": 6.26, "PBE0-D3(BJ)": 6.48, "r²SCAN-D4": 6.47, "B2GP-PLYP-D3(BJ)": 6.39, "CCSD(T)": 6.47}], "agreement": {"margin": 0.05, "all methods": {"on_each_member's_sign": {"agree": 3, "disagree": 0}, "on_each_pair's_order": {"agree": 3, "disagree": 0}}, "PBE0-D3(BJ) against ωB97M-V": {"on_each_member's_sign": {"agree": 3, "disagree": 0}, "on_each_pair's_order": {"agree": 3, "disagree": 0}, "mean_difference": 0.247, "mean_absolute_difference_as_percent_of_the_mean_size": 3.6, "mean_absolute_difference_in_changes_between_members_as_percent_of_their_mean_size": 6.9}, "r²SCAN-D4 against ωB97M-V": {"on_each_member's_sign": {"agree": 3, "disagree": 0}, "on_each_pair's_order": {"agree": 3, "disagree": 0}, "mean_difference": 0.387, "mean_absolute_difference_as_percent_of_the_mean_size": 5.7, "mean_absolute_difference_in_changes_between_members_as_percent_of_their_mean_size": 32.2}, "B2GP-PLYP-D3(BJ) against ωB97M-V": {"on_each_member's_sign": {"agree": 3, "disagree": 0}, "on_each_pair's_order": {"agree": 3, "disagree": 0}, "mean_difference": 0.12, "mean_absolute_difference_as_percent_of_the_mean_size": 1.8, "mean_absolute_difference_in_changes_between_members_as_percent_of_their_mean_size": 3.4}, "CCSD(T) against ωB97M-V": {"on_each_member's_sign": {"agree": 3, "disagree": 0}, "on_each_pair's_order": {"agree": 3, "disagree": 0}, "mean_difference": 0.193, "mean_absolute_difference_as_percent_of_the_mean_size": 2.8, "mean_absolute_difference_in_changes_between_members_as_percent_of_their_mean_size": 4.6}}}, {"quantity": "the adiabatic electron affinity, in eV", "methods_and_checks": ["Single points in PySCF, in a triple-zeta basis with diffuse functions (quadruple zeta for CCSD(T)), on ωB97X-D3(BJ) structures, with a shared spin–orbit shift and, unless the value is vertical, zero-point energy. A member may never have been made. Each ion has the lowest form that any start reached. Other isomers weren't searched for, and may lie lower. The check that follows covers only the members that are marked as within it. On 36 measured adiabatic electron affinities of transition metals' compounds (mostly oxides and carbonyls, with only two halides), ωB97M-V is off by a mean of 0.20 eV (9.8%), which passes the limit of 12% that was set beforehand, as do its trends."], "members": [{"member": "NbO (X = O)", "note": "It's within the check. In the reference determinant of B2GP-PLYP-D3(BJ), NbO⁻ is a mixture of spins (⟨S²⟩ is 2.24, against 2.00 for a pure triplet), which makes B2GP-PLYP-D3(BJ) less sure.", "ωB97M-V": 1.16, "PBE0-D3(BJ)": 0.93, "r²SCAN-D4": 0.87, "B2GP-PLYP-D3(BJ)": 1.02, "CCSD(T)": 1.26}, {"member": "NbS (X = S)", "note": "The methods disagree on the spin of NbS⁻: the quintet is lower in r²SCAN-D4, by up to 0.02 eV. The relaxed NbS⁻ is taken as the triplet in every method. In ωB97M-V, NbS⁻ is a mixture of spins (⟨S²⟩ is 2.29, against 2.00 for a pure triplet), and no energy is corrected for that.", "ωB97M-V": 1.28, "PBE0-D3(BJ)": 1.06, "r²SCAN-D4": 1.01, "B2GP-PLYP-D3(BJ)": 1.07, "CCSD(T)": 1.35}, {"member": "Nb(NtBu) (X = NtBu, tert-butylimido)", "note": "In the reference determinant of CCSD(T), Nb(NtBu)⁻ is a mixture of spins (⟨S²⟩ is 2.29, against 2.00 for a pure triplet), which makes CCSD(T) and B2GP-PLYP-D3(BJ) less sure.", "ωB97M-V": 0.93, "PBE0-D3(BJ)": 0.71, "r²SCAN-D4": 0.69, "B2GP-PLYP-D3(BJ)": 0.77, "CCSD(T)": 1.05}], "agreement": {"margin": 0.05, "all methods": {"on_each_member's_sign": {"agree": 3, "disagree": 0}, "on_each_pair's_order": {"agree": 2, "disagree": 0, "too_close_to_tell": 1}}, "PBE0-D3(BJ) against ωB97M-V": {"on_each_member's_sign": {"agree": 3, "disagree": 0}, "on_each_pair's_order": {"agree": 3, "disagree": 0}, "mean_difference": -0.223, "mean_absolute_difference_as_percent_of_the_mean_size": 19.9, "mean_absolute_difference_in_changes_between_members_as_percent_of_their_mean_size": 2.9}, "r²SCAN-D4 against ωB97M-V": {"on_each_member's_sign": {"agree": 3, "disagree": 0}, "on_each_pair's_order": {"agree": 3, "disagree": 0}, "mean_difference": -0.267, "mean_absolute_difference_as_percent_of_the_mean_size": 23.7, "mean_absolute_difference_in_changes_between_members_as_percent_of_their_mean_size": 14.3}, "B2GP-PLYP-D3(BJ) against ωB97M-V": {"on_each_member's_sign": {"agree": 3, "disagree": 0}, "on_each_pair's_order": {"agree": 2, "disagree": 0, "too_close_to_tell": 1}, "mean_difference": -0.17, "mean_absolute_difference_as_percent_of_the_mean_size": 15.1, "mean_absolute_difference_in_changes_between_members_as_percent_of_their_mean_size": 20.0}, "CCSD(T) against ωB97M-V": {"on_each_member's_sign": {"agree": 3, "disagree": 0}, "on_each_pair's_order": {"agree": 3, "disagree": 0}, "mean_difference": 0.0967, "mean_absolute_difference_as_percent_of_the_mean_size": 8.6, "mean_absolute_difference_in_changes_between_members_as_percent_of_their_mean_size": 14.3}}}, {"quantity": "the peak of the total cross section for ionisation by electrons, in Å²", "methods_and_checks": ["The binary-encounter-Bethe (BEB) model, on PySCF's Hartree–Fock orbitals with its threshold moved to DFT's ionisation energy, or on G₀W₀'s levels from ωB97X-D3(BJ). Both have core potentials beyond Ne. On 1 measured peak cross section of a transition metal's compound, BEB on Hartree–Fock's levels is off by 0.30 Å² (2.0%), but that is too few to judge."], "members": [{"member": "NbO (X = O)", "BEB on Hartree–Fock's levels": 6.87, "BEB on G₀W₀'s levels": 7.9}, {"member": "NbS (X = S)", "BEB on Hartree–Fock's levels": 10.6, "BEB on G₀W₀'s levels": 11.6}, {"member": "Nb(NtBu) (X = NtBu, tert-butylimido)", "BEB on Hartree–Fock's levels": 19.1, "BEB on G₀W₀'s levels": 22.1}], "agreement": {"BEB on G₀W₀'s levels against BEB on Hartree–Fock's levels": {"on_each_member's_sign": {"agree": 3, "disagree": 0}, "on_each_pair's_order": {"agree": 3, "disagree": 0}, "mean_difference": 1.68, "mean_absolute_difference_as_percent_of_the_mean_size": 13.8, "mean_absolute_difference_in_changes_between_members_as_percent_of_their_mean_size": 16.4}}}, {"quantity": "the mean static electronic polarisability, in Å³", "methods_and_checks": ["ωB97M-V without its VV10 term, in PySCF, with all electrons in x2c-TZVPPall and diffuse functions. The polarisability is the electronic part alone, from the dipole in small static fields. The check that follows covers only the members that are marked as within it. On 16 measured polarisabilities (of hydrides, halides, three metallocenes and OsO4), ωB97M-V is off by a mean of 0.31 Å³ (3.6%), which passes the limit of 6% that was set beforehand, as do its trends."], "members": [{"member": "NbO (X = O)", "ωB97M-V": 15.2}, {"member": "NbS (X = S)", "ωB97M-V": 15.6}, {"member": "Nb(NtBu) (X = NtBu, tert-butylimido)", "ωB97M-V": 24.1}]}]}